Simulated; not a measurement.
{"formula": "NbVSnC", "space_group": "P-3m1", "property": "Mössbauer parameters", "of": {"nucleus": "119Sn"}, "method": {"name": "r²SCAN", "program": "dft", "known_error": "In our tests its isomer shifts missed 27 measured ones by 0.12 mm/s on average, and its splittings were typically a quarter off, and too large for tin(II)."}, "notes": ["The parameters are for atoms at rest. Velocities are for the γ ray of 23.87 keV. The splitting has the sign of eQVzz, for the excited level's tabulated quadrupole moment Q of −132 mb (Stone, IAEA, INDC(NDS)-0833, 2021).", "The hyperfine field rests on the calculated magnetic order, leaves out its orbital and dipolar parts, and isn't given as a value. At Sb in Pd₂MnSb it was 15% too large (Phys. Rev. C 13, OSTI 7362589).", "The isomer shift is against CaSnO₃ or SnO₂, from the density at the nucleus by a straight line that is fitted to the measured shifts of 27 sites. How well it ranks similar crystals hasn't been tested.", "Spin–orbit coupling is left out, which can move the gradients at and beside Sn. In our tests it moved some heavy elements' by next to nothing, and Bi's in Bi₂Se₃ by over half.", "The gradients are those of the magnetic state, whose order, uneven filling of the orbitals or slight distortion can give a site a gradient or an asymmetry that the structure's symmetry forbids.", "The remaining notes are on the crystal's structure and ground state.", "r²SCAN puts grey tin, the reference for Sn, about 0.1 eV per atom too far below white tin, the metal (against the real difference in Mehl et al., arXiv:2010.07168). So a metal's formation energy can be about 0.1 eV too high for each Sn atom, as our fit to measured intermetallics also finds, with a wide scatter. That changes its energy above the hull only where elemental Sn is a competing phase."], "caution": "The crystal's structure or ground state is in some doubt; see the notes after the results.", "structure": {"cell": {"a": 3.193, "c": 13.36}, "sites": [["Nb", "2d", "1/3", "2/3", 0.0877], ["V", "2d", "1/3", "2/3", 0.43], ["Sn", "2d", "1/3", "2/3", 0.7361], ["C", "1a", 0, 0, 0], ["C", "1b", 0, 0, 0.5]], "relaxed_in": "r²SCAN", "starting_structure": "a calculated one, made by putting other elements into a structure from the Materials Project or the Crystallography Open Database and relaxing it with the learned potential PET-OMat"}, "values": {"sites": {"Sn": {"isomer_shift_mm_per_s": 2.01, "quadrupole_splitting_mm_per_s": 2.24, "Vzz_1e21_V_per_m2": -27.0, "asymmetry": 0, "Vzz_axis": "along c", "contact_hyperfine_field_T": null}}}, "ground_state": {"method": "r²SCAN", "program": "dft", "energy_above_hull_meV_per_atom": 34, "magnetic_order": "antiferromagnetic", "kind_of_order_is_decided_in_this_method": false}, "notes_on_the_results": {"notes": ["At Sn the calculation gives a contact hyperfine field of size 6.5 T.", "By Löwdin's projections, Sn's valence shell holds 1.42 s and 2.82 p electrons, of which the p orbital along the axis of Vzz holds 1.18 electrons, and the two across it 0.82 each on average. These counts move charge from anions to cations, so they compare only between sites with like neighbours, and to about 0.03 electron. In our tests such counts followed large changes of a gradient, but not always those of about 10%. In a few test crystals an s electron was worth about +3.6 mm/s of shift, and a p electron −0.4.", "The remaining notes are on the crystal's structure and ground state.", "The magnetic order is undecided, since the lowest states are too close to rank with confidence. Only some starts reach its moments, and DFT often gives such a metal moments that the real one lacks, so this one's may not be real."]}, "run_times": {"this_property": ["r²SCAN single point with electric field gradients, 2 runs (16 atoms, spin-polarised): 25 s (512 k-points) and 43 s (882 k-points) on 16 vCPUs (AMD EPYC).", "r²SCAN single point (16 atoms, 486 k-points, spin-polarised): 44 s on 16 vCPUs (AMD EPYC).", "Together these used 30 vCPU-minutes."]}}